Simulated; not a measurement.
{"formula": "Na2CeNdSe4", "space_group": "P2/m", "property": "magnetic ground state among collinear orders", "method": {"name": "r²SCAN+rVV10", "program": "our DFT code", "known_error": "On compounds of Ce, Yb and the actinides in our tests, it told rightly whether a magnet has a net moment or is an antiferromagnet in 29 of 41, and gave moments to 30 of 43 that have no magnetic order. Its competing phases and elements may have used any of our builds. Put on one zero, their energies agreed within 0.13 meV per atom in nine of ten, but about one magnetic run in fifty ended in another state."}, "notes": ["The moments are spins alone, and a site's is that within a sphere whose radius is about 0.4 of its atom's shortest bond.", "Nd is calculated as trivalent, with its 4f electrons held in the core, so their moment and levels are left out. Its PAW file is pslibrary's, regenerated with an added f projector that was set by agreement with VASP.", "r²SCAN leaves the 4f electron of trivalent Ce at the Fermi level, which can make an insulator a metal. A partly filled 4f shell has several states in r²SCAN, and a calculation can end in one that is up to 0.1 eV per atom above the lowest.", "Beside the open 4f shell of trivalent Ce, Eu or Yb, the gap in r²SCAN+rVV10 usually opens at the 4f levels, and was 4 to 8 times too narrow in our tests on five oxides.", "The moment on Ce is the spin alone, without the orbital moment, which opposes the spin and is usually larger."], "caution": "Some of these results are doubtful; see the notes after them.", "values": {"magnetic_order_without_the_4f_moments_of_Nd": "ferromagnetic", "kind_of_order_is_decided_in_this_method": false, "net_moment_without_the_4f_moments_of_Nd_μB_per_formula_unit": 1.0, "magnetisation_without_the_4f_moments_of_Nd_T": 0.054, "site_moments_without_the_4f_moments_of_Nd_μB": {"Ce": 1.01}, "list_of_orders": [{"order": "spins opposed in all of the Ce–Ce pairs at 4.27 Å, none at 7.29 Å and all at 7.40 Å", "energy_meV_per_magnetic_atom": -70}, {"order": "spins opposed in none of the Ce–Ce pairs at 4.27 Å, none at 7.29 Å and all at 7.40 Å", "energy_meV_per_magnetic_atom": -70}, {"order": "spins opposed in all of the Ce–Ce pairs at 4.27 Å, none at 7.29 Å and none at 7.40 Å", "energy_meV_per_magnetic_atom": -0.3}, {"order": "spins opposed in all of the Ce–Ce pairs at 4.27 Å, all at 7.29 Å and none at 7.40 Å", "energy_meV_per_magnetic_atom": -0.3}, {"order": "parallel spins", "energy_meV_per_magnetic_atom": 0}]}, "structure": {"cell": {"a": 7.29, "b": 4.274, "c": 7.403, "beta": 109.77}, "sites": [["Na", "1a", 0, 0, 0], ["Na", "1f", 0, 0.5, 0.5], ["Ce", "1e", 0.5, 0.5, 0], ["Nd", "1g", 0.5, 0, 0.5], ["Se", "2m", 0.2595, 0, 0.7518], ["Se", "2n", 0.2597, 0.5, 0.2545]], "relaxed_in": "r²SCAN+rVV10", "starting_structure": "a calculated one from the Alexandria database"}, "ground_state": {"method": "r²SCAN+rVV10", "program": "our DFT code", "energy_above_hull_meV_per_atom": 0}, "notes_on_the_results": {"notes": ["By their coarse meshes of k-points, the list's energies can be several meV off.", "The magnetic order is undecided, since the lowest states are too close to rank with confidence. One of them has opposed spins and no net moment, and the values are for another.", "No state is clearly lower than this one, of those found from nine collinear starts. The list's distances and energies, per Ce, are from rougher runs with fewer k-points, on the structure relaxed from parallel spins. With the full k-points, and relaxed only where that promised a gain, the best other state lies 0.1 meV per Ce lower. That is so slight that parallel spins are shown by convention. The list leaves out further states, from −0.1 up.", "The rougher runs and the final ones disagree by far more than their k-points explain, so they probably reached different fillings of the orbitals. So the differences from parallel spins in the list aren't couplings of the spins, and the order is in doubt."]}}